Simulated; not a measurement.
{"reaction": "Mn(EtCp)2 + NH3 → Mn(EtCp)(NH2) + EtCpH", "what": "Exchange of EtCp in bis(ethylcyclopentadienyl)manganese with NH3, in the gas", "ligands": {"EtCp": "ethylcyclopentadienyl", "NH2": "amido"}, "about": "Each species is calculated as one uncharged molecule in vacuum, in its lowest form found, whatever its form in a real solid, liquid or vapour. Molecules are chosen to fill series, and some have never been made.", "series": ["Exchange of EtCp in M(EtCp)2 with NH3, in the gas", "Exchange of X in MnX2 with NH3, in the gas", "Exchange of EtCp in Mn(EtCp)2 with a co-reactant, in the gas"], "method": {"program": "The DFT code, in Gaussian basis sets, with all electrons and scalar relativity (X2C).", "structures": "Shapes, conformers and spins were searched with the learned potential OrbMol-v2. The lowest few of each spin were then relaxed in PBE0-D3(BJ), which also gave the harmonic vibrations. That used x2c-TZVPPall on C and H, and the energies' basis on other atoms.", "energies": "Single points on those structures, each with a search for lower electronic states, in x2c-TZVPPall (quadruple zeta from K on) with added diffuse functions, and with no counterpoise correction. Open shells are unrestricted, and so is a singlet where that lowers it. Each species has the spin that is lowest in ωB97M-V, which is the main method. ωB97M(2) is a double hybrid. Its second-order term can fail badly for a partly filled d shell, above all in the first row.", "thermal_terms": "An ideal gas at 1 bar, of rigid rotors with PBE0-D3(BJ)'s unscaled harmonic vibrations. The entropy of modes under about 100 cm⁻¹ is damped by Grimme's formula. Only one conformer counts, so entropies and free energies of floppy molecules are rough. All the methods share these terms, and the spin–orbit shift.", "charges_and_bond_orders": "Intrinsic charges and spin populations come from the DFT code's own form of intrinsic atomic orbitals, and bond orders are Wiberg–Mayer indices in similar orbitals.", "spin_orbit_coupling": "Only degenerate radicals' first-order lowering is counted, from their PBE0 orbitals, or for a free atom from the DFT code's built-in PBE atom."}, "check_against_measurements": "This reaction counts as unchecked, as the check had too few cases like it. On 30 measured exchange enthalpies (nearly all the mean, per ligand, of replacing all of a centre's halides, methyls or hydrides with HF or water), ωB97M-V is off by a mean of 5 kJ/mol (11%), and passes the marks that were set beforehand.", "check_of_the_search": "Of 139 random reactions that were searched again, with 2.5 times the effort and other random starts, 0 of 263 species and 2 of 32 saddles came out over 4 kJ/mol lower. The largest fall in a barrier was 41 kJ/mol (13%). The reaction enthalpies moved by a mean of 0.1 kJ/mol (0.04%). That leaves out 1 whose repeat hadn't ended.", "doubts": ["Some of these results are doubtful; see the notes after them."], "products_less_reactants": {"enthalpy_at_298_K_kJ_per_mol": {"ωB97M-V": 85.6, "PBE0-D3(BJ)": 50.5, "r²SCAN-D4": 100.2, "ωB97M(2)": 194.1}, "agreement": "The 4 values agree on its sign. They span 144 kJ/mol, or 168% of ωB97M-V's.", "its_parts_kJ_per_mol": {"ωB97M-V electronic energy": 94.3, "spin–orbit shift": 0.0, "PBE0-D3(BJ) zero-point energy": -10.9, "heating to 298 K": 2.3}, "PBE0-D3(BJ)_entropy_at_298_K_J_per_mol_K": 105, "ωB97M-V_Gibbs_energy_at_1_bar_kJ_per_mol": {"298 K": 54, "500 K": 34, "700 K": 15}, "D3(BJ)_dispersion's_part_of_PBE0's_value_kJ_per_mol": 15.7}, "barrier": {"path": "One step, in the reactant's spin, in which one molecule of the co-reactant binds to the centre, and passes a hydrogen to the leaving ligand's donor atom. No other mechanism was searched, and one may be faster. No saddle in the product's spin was searched, nor the crossing to it, so the real rate may be higher or lower by powers of ten. Any complex of the two reactants isn't calculated here. Where a Lewis acid meets a base such as NH3 or H2O, the barrier from their complex can be higher by 100 kJ/mol or more.", "search": "It's the lowest found in 40 tries with the learned potential OrbMol-v2, refined in PBE0-D3(BJ). It was followed downhill to both sides in PBE0-D3(BJ) too.", "check_against_measurements": "This kind of step is unchecked, as the check had no such case. A check on 9 measured activation energies (of β-hydride elimination from alkyls of B, Al and Ga, and of the decay of SiH4, Si2H6 and GeH4) missed its marks, as only 5 gave a saddle in PBE0. With ωB97M-V added for such saddles, 9 of the same cases give one, and ωB97M-V is off by a mean of 10 kJ/mol (6.3%), and most on Si2H6, whose saddle lies under its products. Its changes between like molecules are 83% off, and too few are clear for a verdict.", "notes": ["The saddle is a doublet, and leads to products of that spin or to their complex. Reaching the sextet product needs a change of spin, and a saddle in that spin may lie lower."], "from_the_separate_reactants_to_the_saddle_without_tunnelling": {"enthalpy_at_298_K_kJ_per_mol": {"ωB97M-V": 200.9, "PBE0-D3(BJ)": 176.1, "r²SCAN-D4": 155.6, "ωB97M(2)": 220.6}, "agreement": "The 4 values agree on its sign. They span 65 kJ/mol, or 32% of ωB97M-V's.", "its_parts_kJ_per_mol": {"ωB97M-V electronic energy": 212.1, "spin–orbit shift": 0.0, "PBE0-D3(BJ) zero-point energy": -7.7, "heating to 298 K": -3.6}, "PBE0-D3(BJ)_entropy_at_298_K_J_per_mol_K": -143, "ωB97M-V_Gibbs_energy_at_1_bar_kJ_per_mol": {"298 K": 243, "500 K": 274, "700 K": 304}, "D3(BJ)_dispersion's_part_of_PBE0's_value_kJ_per_mol": -11.0}, "saddle_in_PBE0-D3(BJ)": {"imaginary_wavenumber_cm⁻¹": 980, "breaking": [{"bond": "N–H", "length_Å": 1.459, "order": 0.33}, {"bond": "Mn–C", "length_Å": 2.974, "order": 0.03}], "forming": [{"bond": "C–H", "length_Å": 1.262, "order": 0.53}, {"bond": "Mn–N", "length_Å": 1.955, "order": 0.57}], "moving_hydrogen's_intrinsic_charge_e": 0.24, "centre's_intrinsic_charge_e": 0.99, "atoms_Å": "Mn 0.000 0.000 0.000; C -1.420 -1.686 1.996; C -1.769 -2.445 0.810; C -3.160 -2.884 0.502; C -3.329 -3.588 -0.832; C -0.678 -2.507 -0.022; C 0.472 -1.937 0.648; C 0.018 -1.397 1.856; H -1.851 -1.923 2.965; H -3.811 -2.002 0.538; H -3.512 -3.532 1.313; H -4.366 -3.891 -0.985; H -3.047 -2.936 -1.661; H -2.708 -4.484 -0.888; H -0.660 -2.950 -1.008; H 1.500 -2.129 0.377; H 0.653 -1.046 2.658; C 1.337 -0.219 -1.697; C 0.185 0.533 -2.051; C -0.799 0.180 -3.122; C -2.254 0.377 -2.726; C 0.191 1.697 -1.233; C 1.334 1.654 -0.391; C 2.035 0.469 -0.683; H 1.611 -1.176 -2.116; H -0.580 0.776 -4.016; H -0.637 -0.863 -3.408; H -2.455 1.415 -2.454; H -2.506 -0.251 -1.868; H -2.922 0.117 -3.549; H -0.547 2.484 -1.244; H 1.602 2.382 0.359; H 2.918 0.119 -0.171; N -1.642 0.630 0.854; H -1.910 -0.591 1.605; H -1.432 1.235 1.643; H -2.282 1.155 0.267"}}, "rates": {"method": "Transition-state theory for this one path, with no tunnelling or recrossing, for a free precursor molecule in 100 Pa of the co-reactant. It's capped where the step or its reverse would outrun the collisions of hard spheres 5 Å across. Where the two bind by over about 90 kJ/mol, most of the precursor can be held as their complex, and reacts more slowly than this. No saddle in the product's spin was searched, nor the crossing to it, so the real rate may be higher or lower by powers of ten. It's the forward rate alone, in the high-pressure limit, so a small molecule at a reactor's pressure can be far slower, and a surface far faster. The rates aren't checked against measurements, and an error of 10 kJ/mol changes one 8-fold at 300 °C. The methods share their entropies, whose error can be tenfold too, and isn't in the spread.", "200 °C": {"log10_of_the_rate_per_s": {"ωB97M-V": -19.8, "PBE0-D3(BJ)": -17.1, "r²SCAN-D4": -14.8, "ωB97M(2)": -22.0}, "spread_across_methods_in_powers_of_ten": 7.2, "in_ωB97M-V": {"set_by": "the saddle", "ΔH_kJ_per_mol": 202, "log10_of_the_prefactor_of_exp(−ΔH/RT)_per_s": 2.5}}, "300 °C": {"log10_of_the_rate_per_s": {"ωB97M-V": -15.9, "PBE0-D3(BJ)": -13.6, "r²SCAN-D4": -11.8, "ωB97M(2)": -17.7}, "spread_across_methods_in_powers_of_ten": 5.9, "in_ωB97M-V": {"set_by": "the saddle", "ΔH_kJ_per_mol": 202, "log10_of_the_prefactor_of_exp(−ΔH/RT)_per_s": 2.6}}, "400 °C": {"log10_of_the_rate_per_s": {"ωB97M-V": -13.1, "PBE0-D3(BJ)": -11.2, "r²SCAN-D4": -9.6, "ωB97M(2)": -14.7}, "spread_across_methods_in_powers_of_ten": 5.0, "in_ωB97M-V": {"set_by": "the saddle", "ΔH_kJ_per_mol": 204, "log10_of_the_prefactor_of_exp(−ΔH/RT)_per_s": 2.7}}}, "species": [{"species": "Mn(EtCp)2", "name": "bis(ethylcyclopentadienyl)manganese", "formula": "C14H18Mn", "spin": "doublet", "⟨S²⟩_in_ωB97M-V": 0.759, "spins_tried": ["doublet", "quartet", "sextet"], "electronic_energies_of_other_low_spins_over_this_one_kJ_per_mol": {"sextet": {"ωB97M-V": 9.0, "PBE0-D3(BJ)": -19.6, "r²SCAN-D4": 35.3, "ωB97M(2)": 118.3}}, "starts_relaxed": {"by the learned potential": 106, "by DFT, until clearly higher": 7}, "in_PBE0-D3(BJ)": {"bonds_to_the_centre": [{"ligand": "EtCp", "count": 2, "binds": "by 5 of its 5 possible donor atoms", "distances_Å": {"Mn–C": [2.065, 2.086, 2.098, 2.141, 2.164]}, "sum_of_those_bonds'_orders": 1.44, "ligand's_intrinsic_charge_e": -0.42}], "angles_degrees": {"EtCp–Mn–EtCp": [180]}, "centre's_charge_e": {"intrinsic": 0.84, "Bader": 0.93}, "centre's_intrinsic_spin_population": 1.07, "dipole_moment_D": 0.92, "highest_filled_level_eV": -5.17, "orbital_gap_eV": 4.13, "zero_point_energy_kJ_per_mol": 741.3, "entropy_at_298_K_J_per_mol_K": 495, "strongest_harmonic_infrared_bands_[cm⁻¹,km/mol]": [[809, 41], [878, 26], [3033, 51], [3051, 43], [3126, 111]], "atoms_Å": "Mn 0.000 0.000 0.000; C -1.557 -0.311 1.435; C -1.653 -1.321 0.452; C -2.833 -1.621 -0.415; C -3.822 -0.477 -0.548; C -0.413 -2.010 0.435; C 0.442 -1.435 1.418; C -0.275 -0.372 2.035; H -2.320 0.419 1.660; H -3.349 -2.498 -0.006; H -2.479 -1.923 -1.405; H -4.630 -0.737 -1.234; H -4.275 -0.229 0.414; H -3.331 0.423 -0.923; H -0.171 -2.839 -0.213; H 1.441 -1.758 1.662; H 0.088 0.275 2.818; C 1.280 0.208 -1.705; C -0.003 0.686 -2.051; C -0.874 0.198 -3.164; C -0.533 -1.196 -3.660; C -0.323 1.728 -1.142; C 0.768 1.900 -0.244; C 1.763 0.947 -0.596; H 1.790 -0.617 -2.177; H -1.917 0.233 -2.840; H -0.798 0.906 -3.998; H -0.567 -1.921 -2.844; H 0.468 -1.232 -4.093; H -1.236 -1.517 -4.431; H -1.242 2.296 -1.144; H 0.836 2.633 0.545; H 2.716 0.807 -0.110"}}, {"species": "NH3", "name": "ammonia", "formula": "H3N", "smiles": "N", "spin": "singlet"}, {"species": "Mn(EtCp)(NH2)", "name": "amido(ethylcyclopentadienyl)manganese", "formula": "C7H11MnN", "spin": "sextet", "⟨S²⟩_in_ωB97M-V": 8.759, "spins_tried": ["doublet", "quartet", "sextet"], "starts_relaxed": {"by the learned potential": 54, "by DFT, until clearly higher": 6}, "in_PBE0-D3(BJ)": {"bonds_to_the_centre": [{"ligand": "EtCp", "count": 1, "binds": "by 5 of its 5 possible donor atoms", "distances_Å": {"Mn–C": [2.317, 2.322, 2.351, 2.365, 2.403]}, "sum_of_those_bonds'_orders": 0.63, "ligand's_intrinsic_charge_e": -0.74}, {"ligand": "NH2", "count": 1, "distances_Å": {"Mn–N": 1.896}, "bond_order": 0.75, "relaxed_force_constant_N_per_m": 271, "ligand's_intrinsic_charge_e": -0.59}], "angles_degrees": {"EtCp–Mn–N": [167]}, "centre's_charge_e": {"intrinsic": 1.32, "Bader": 1.26}, "centre's_intrinsic_spin_population": 4.76, "dipole_moment_D": 0.37, "highest_filled_level_eV": -5.3, "orbital_gap_eV": 4.14, "zero_point_energy_kJ_per_mol": 428.7, "entropy_at_298_K_J_per_mol_K": 453, "strongest_harmonic_infrared_bands_[cm⁻¹,km/mol]": [[252, 98], [633, 125], [789, 106], [3038, 50], [3120, 66]], "atoms_Å": "Mn 0.000 0.000 0.000; C 1.817 -1.370 0.644; C 2.158 -0.061 1.056; C 3.333 0.736 0.584; C 2.975 2.131 0.086; C 1.183 0.345 2.002; C 0.262 -0.717 2.187; C 0.651 -1.780 1.341; H 2.370 -1.962 -0.072; H 3.835 0.180 -0.212; H 4.060 0.820 1.399; H 3.864 2.672 -0.242; H 2.279 2.078 -0.755; H 2.500 2.720 0.873; H 1.161 1.292 2.522; H -0.577 -0.719 2.867; H 0.165 -2.741 1.259; N -0.785 0.848 -1.503; H -1.080 0.373 -2.343; H -1.237 1.749 -1.480"}}, {"species": "EtCpH", "name": "1-ethylcyclopentadiene", "formula": "C7H10", "smiles": "CCC1=CC=CC1", "spin": "singlet"}], "notes_on_the_results": {"doubts": ["Without the double hybrid the functionals' values of the reaction energy still span 50 kJ/mol, and no CCSD(T) decides between them.", "The reaction energy by ωB97M(2) lies 94 kJ/mol outside the range of ωB97M-V, PBE0-D3(BJ) and r²SCAN-D4. Either side may be wrong, as where one determinant describes a species badly.", "Without the double hybrid the functionals' values of the barrier still span 45 kJ/mol, and no CCSD(T) decides between them.", "The methods disagree on the spin of Mn(EtCp)2: the sextet is lower in PBE0-D3(BJ). Every value is for the doublet."]}, "run_times": ["search over shapes, conformers and spins, with the learned potential OrbMol-v2, 4 runs (4 to 33 atoms): 11 to 598 s each on 4 vCPUs (AMD EPYC).", "PBE0-D3(BJ) relaxations and vibrations, in the DFT code (33 atoms): 2,796 s on 16 vCPUs (AMD EPYC).", "single points in four functionals, with PBE0's charges and bond orders, in the DFT code, 3 runs (33 to 37 atoms): 215 to 1,095 s each on 16 vCPUs (AMD EPYC).", "PBE0-D3(BJ) relaxations and vibrations, in the DFT code (4 atoms): 7 s on 4 vCPUs (AMD EPYC).", "single points in four functionals, with PBE0's charges and bond orders, in the DFT code (4 atoms): 15 s on 4 vCPUs (AMD EPYC).", "PBE0-D3(BJ) relaxations and vibrations, in the DFT code, 2 runs (17 to 20 atoms): 26 to 1,123 s each on 8 vCPUs (AMD EPYC).", "single points in four functionals, with PBE0's charges and bond orders, in the DFT code, 2 runs (17 to 20 atoms): 40 to 146 s each on 8 vCPUs (AMD EPYC).", "search for the saddle point, with the learned potential OrbMol-v2 (37 atoms): 1,475 s on 4 vCPUs (AMD EPYC).", "PBE0-D3(BJ) saddle search and vibrations, in the DFT code (37 atoms): 4,154 s on 16 vCPUs (AMD EPYC)."]}